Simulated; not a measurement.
{"molecule": "Ir(CO)2", "what": "The cross section and rate for the ionisation of dicarbonyliridium by electrons, with its polarisability, in the gas", "formula": "C2IrO2", "ligands": {"CO": "carbonyl"}, "about": "Each species is calculated as one molecule in vacuum, in its lowest form found. Molecules are chosen to fill series, and some have never been made.", "series": ["The ions of M(CO)2, in the gas", "The ions of Ir(CO)L (L neutral), in the gas", "The ions of IrL2 (L neutral), in the gas", "The ions of Ir(C2H4)₂₋ₙ(CO)ₙ, in the gas", "The ions of Ir(CO)ₙ, in the gas", "The ions of Ir(CO)₂₋ₙ(PF3)ₙ, in the gas"], "method": {"structure": "The lowest form found of the neutral, a doublet, from starts that the learned potential OrbMol-v2 proposed. It was relaxed in ωB97X-D3(BJ), in PySCF.", "cross_section": "The binary-encounter-Bethe (BEB) model of Kim and Rudd (Phys. Rev. A 50, 3954), a formula with no fitted constant, on the binding and kinetic energies of Hartree–Fock orbitals from PySCF 2.15.1. Those are in def2-TZVP. The level with the largest share (100%) of the orbital that ωB97X-D3(BJ)'s ion lacks is moved to ωB97M-V's vertical ionisation energy, as is any that lies above that, and the others keep Hartree–Fock's energies, which are often too deep. The rates depend strongly on those levels, so they're rougher than the peak. It's the total over all the ions that a collision gives, but leaves out excitation followed by autoionisation. Orbitals of like energies are listed together. Atoms beyond Ne have that basis uncontracted, and SBKJC core potentials, after Huo and Kim (Chem. Phys. Lett. 319, 576). Ionisation from those cores is left out.", "on_G₀W₀'s_levels": "The same sum, on ωB97X-D3(BJ)'s orbitals in that basis, with their binding energies from PySCF's G₀W₀ (density-fitted, by analytic continuation), and with no level moved. Each estimates a band of the photoelectron spectrum, without spin–orbit coupling, though beyond about 20 eV a real band often breaks up into satellites. Levels that DFT puts deeper than 40 eV only keep DFT's energies, and are marked so. A level's make-up is Löwdin's, in the free atoms' orbitals. Each spin has levels of its own, which only roughly stand for the ion's multiplets.", "dipole_and_polarisability": "ωB97M-V without its VV10 term, in PySCF, with all electrons in x2c-TZVPPall and diffuse functions. The polarisability is the electronic part alone, from the dipole in small static fields."}, "checks_against_measurements": ["On 1 measured peak cross section of a transition metal's compound, BEB on Hartree–Fock's levels is off by 0.30 Å² (2.0%), but that is too few to judge. BEB on G₀W₀'s levels is off by 9.7%.", "The rates, and the cross sections away from the peak, aren't checked.", "On 23 measured first photoelectron bands of transition metals' compounds (mostly closed shells), G₀W₀ is off by a mean of 0.25 eV (2.6%) and at most 0.7 eV, which passes the limit of 5% that was set beforehand. Their deeper levels aren't checked.", "On 16 measured polarisabilities (of hydrides, halides, three metallocenes and OsO4), ωB97M-V is off by a mean of 0.31 Å³ (3.6%), which passes the limit of 6% that was set beforehand, as do its trends. It had no case like this one, so this counts as unchecked."], "vertical_ionisation_energy_eV": {"ωB97M-V": 8.36, "PBE0-D3(BJ)": 8.45, "r²SCAN-D4": 8.56, "B2GP-PLYP-D3(BJ)": 8.61, "CCSD(T)": 8.52}, "Hartree–Fock_orbitals_[binding_eV,kinetic_eV,electrons]": [[7.9, 32.4, 1, "moved to the ionisation energy"], [9.3, 36.0, 1], [10.3, 54.5, 3], [10.8, 58.1, 1], [11.2, 55.3, 2], [11.8, 59.2, 1], [16.8, 50.5, 2], [17.9, 52.8, 8], [19.9, 54.5, 2], [22.2, 71.5, 2], [22.9, 61.9, 2], [41.6, 78.1, 4], [64.0, 60.3, 2], [66.6, 59.6, 4], [113.1, 45.6, 2], [310.2, 436.2, 4], [562.6, 794.4, 4]], "BEB_cross_section_Å²": {"10 eV": 0.221, "12 eV": 0.908, "15 eV": 2.17, "20 eV": 4.08, "30 eV": 7.37, "50 eV": 10.2, "70 eV": 11.0, "100 eV": 11.0, "200 eV": 9.19, "500 eV": 5.64, "1000 eV": 3.49}, "its_peak": {"eV": 84, "Å²": 11.1}, "BEB_rate_coefficient_for_Maxwellian_electrons_m³_per_s": {"kT = 2 eV": {"value": 4.4e-16, "with_the_methods'_highest_and_lowest_ionisation_energies": [4.1e-16, 4.4e-16]}, "kT = 3 eV": {"value": 2.9e-15, "with_the_methods'_highest_and_lowest_ionisation_energies": [2.8e-15, 2.9e-15]}, "kT = 5 eV": {"value": 1.6e-14, "with_the_methods'_highest_and_lowest_ionisation_energies": [1.6e-14, 1.6e-14]}, "kT = 10 eV": {"value": 7.8e-14, "with_the_methods'_highest_and_lowest_ionisation_energies": [7.7e-14, 7.8e-14]}}, "on_G₀W₀'s_levels": {"G₀W₀_levels_[binding_eV,kinetic_eV,electrons,make-up]": [[8.1, 34.9, 1, "49% Ir 5d, 47% Ir 6s"], [8.6, 56.6, 1, "100% Ir 5d"], [8.9, 36.2, 1, "49% Ir 5d, 46% Ir 6s"], [9.0, 57.1, 1, "100% Ir 5d"], [9.5, 55.7, 3, "86% Ir 5d"], [10.0, 55.5, 2, "81% Ir 5d"], [14.8, 51.8, 2, "44% C 2s, 32% C 2p"], [16.5, 53.6, 8, "66% O 2p, 30% C 2p"], [17.4, 60.3, 2, "48% O 2p"], [19.4, 71.9, 2, "57% O 2p, 21% O 2s"], [19.8, 57.6, 2, "30% C 2s, 24% O 2p"], [35.6, 79.3, 4, "57% O 2s"], [58.6, 60.6, 3, "99% Ir 5p", "DFT's"], [59.5, 60.4, 3, "99% Ir 5p", "DFT's"], [102.2, 46.7, 2, "97% Ir 5s", "DFT's"], [283.6, 435.4, 4, "100% C 1s", "DFT's"], [525.9, 793.7, 4, "100% O 1s", "DFT's"]], "BEB_cross_section_Å²": {"10 eV": 0.515, "12 eV": 1.64, "15 eV": 3.13, "20 eV": 5.62, "30 eV": 9.39, "50 eV": 12.4, "70 eV": 13.2, "100 eV": 13.0, "200 eV": 10.7, "500 eV": 6.49, "1000 eV": 3.99}, "its_peak": {"eV": 78, "Å²": 13.3}, "BEB_rate_coefficient_for_Maxwellian_electrons_m³_per_s": {"kT = 2 eV": 7.5e-16, "kT = 3 eV": 4.6e-15, "kT = 5 eV": 2.3e-14, "kT = 10 eV": 1e-13}, "agreement": "Its first level, at 8.09 eV, is 4% below ωB97M-V's vertical ionisation energy without its spin–orbit shift. Its peak is 19% above that on Hartree–Fock's levels, and its rate at kT = 3 eV is 55% above theirs."}, "in_ωB97M-V": {"dipole_moment_D": 0.0, "mean_polarisability_Å³": 11.4}, "atoms_in_ωB97X-D3(BJ)_Å": "Ir 0.000 0.000 0.000; C -1.612 0.415 0.971; O -2.560 0.659 1.543; C 1.612 -0.415 -0.972; O 2.560 -0.660 -1.544", "run_times": ["ωB97X-D3(BJ) relaxations of a neutral species, with its vibrations, and its single points in four functionals and with spin–orbit coupling, and its ions at that structure, its Hartree–Fock orbitals and its dipole in small fields, in PySCF (5 atoms): 746 s on 4 vCPUs (AMD EPYC).", "ωB97X-D3(BJ) single points of a neutral and its cation, with the neutral's Hartree–Fock orbitals and G0W0 levels, in PySCF (5 atoms): 38 s on 4 vCPUs (AMD EPYC)."]}